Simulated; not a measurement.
{"formula": "CaNiSiO4·H2O", "space_group": "Cc", "property": "band gap", "method": {"name": "HSE06, without phonons or spin–orbit coupling", "program": "dft", "known_error": "In our tests on 44 magnetic insulators of 3d metals, HSE06 missed the measured gap, mostly an edge of absorption, by 0.7 eV on average, and was usually too wide."}, "notes": ["The least direct gap is taken within one spin.", "HSE06's band edges were sought on its k-mesh, at points where the ground state's bands lie at or near their edges, and where its own levels pointed to a narrower gap. So a place that symmetry doesn't fix is usually taken from those bands, and is only rough.", "Excitations within a partly filled d shell can absorb light far below this gap.", "Coordinates of k are in the reciprocal axes of the conventional cell.", "The remaining notes are on the crystal's structure and ground state.", "r²SCAN+U can choose the wrong magnetic order, or give one to a crystal that really has none."], "caution": "The crystal's structure or ground state is in some doubt; see the notes after the results.", "values": {"band_gap_eV": 4.62, "gap_type": "indirect, but nearly direct", "valence_top_at": "near k = (0.05, 0, 0.16)", "conduction_bottom_at": "zone-boundary point k = (0.5, 0.5, −0.5)", "least_direct_gap_eV": 4.63, "least_direct_gap_at": "near k = (0.05, 0, 0.16)", "sizes_of_the_largest_moments_within_atomic_spheres_μB": {"Ni": 1.67}}, "structure": {"cell": {"a": 5.07, "b": 15.717, "c": 5.412, "beta": 100.28}, "sites": [["Ca", "4a", 0, 0.0754, 0], ["Ni", "4a", 0.1408, 0.2485, 0.3735], ["H", "4a", 0.2978, 0.0812, 0.5722], ["H", "4a", 0.4713, 0.0125, 0.7505], ["Si", "4a", 0.1666, 0.3626, 0.8819], ["O", "4a", 0.2544, 0.4581, 0.8185], ["O", "4a", 0.288, 0.3345, 0.1689], ["O", "4a", 0.2905, 0.0408, 0.7111], ["O", "4a", 0.3049, 0.3003, 0.6907], ["O", "4a", 0.3402, 0.145, 0.3202]], "relaxed_in": "r²SCAN+U (U = 2.4 eV on Ni)", "starting_structure": "a calculated one from the Open Quantum Materials Database"}, "ground_state": {"method": "r²SCAN+U", "program": "dft", "energy_above_hull_meV_per_atom": 44, "band_gap_eV": 3.54, "magnetic_order": "ferromagnetic", "kind_of_order_is_decided_in_this_method": false}, "notes_on_the_results": {"notes": ["Both edges belong to the minority spin.", "The remaining notes are on the crystal's structure and ground state.", "The magnetic order is undecided, since the lowest states are too close to rank with confidence."]}, "run_times": {"this_property": ["HSE06 single point with band energies (20 atoms, 36 k-points, bands at 5 k-points, spin-polarised): 75 s on 16 vCPUs (Intel Xeon)."]}}